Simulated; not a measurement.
{"material": "amorphous SiO₂/largely crystalline HfO₂ with an oxide layer of 75% Li and 25% Sc", "family": "dipole layers between amorphous silica and largely crystalline hafnia", "design": {"dopant": "Li", "codopant": "Sc", "share": 25}, "added_cations_1e14_per_cm2": {"Li": 5.44, "Sc": 1.81}, "method": "Learned potentials made this structure. NEP89 quenched the two films, and PET-MAD relaxed them, and then, with every mass set to 25 u, melted the middle of the stack at 5000 K, held it at 3200 K for 4.5 ps, cooled it to 1400 K in 9 ps and then to 100 K, and relaxed it. r²SCAN at 500 eV (PAW, Γ point, dipole correction) then relaxed it for up to 12 steps, towards 0.12 eV/Å. Atoms tagged 0 stayed where the potentials put them, and those tagged 2 moved as one body. The undoped stacks' and crystalline oxides' values were calculated beforehand in the DFT code, with the same PAW files. A threshold shift is the vacuum step of a blank, which is the same stack with a layer of HfO₂, less this stack's.", "check_against_measurements": "This method missed its check: for six elements, differences between mean shifts were 0.32 V off, where 0.25 was allowed and predicting no change gives 0.44. That supports a large change's direction, and not its size. The other quantities are unchecked. No measured shift was compared for Li. Measured with Sc alone, in other stacks: −0.05 V for a whole film of its oxide, with fixed charge taken out (Adachi et al., ECS Transactions 11(4), 157, 2007).", "limits": "There is no silicon channel, gate metal or fixed charge, and the layer was put at the interface by hand. The potentials have no explicit long-range electrostatics. PET-MAD's energies favour large dipoles more than r²SCAN's do, so it probably exaggerates differences between layers. The slab's free faces can set its gap. The melt's height is fixed by an assumed volume for each oxide, which the added thickness mostly repeats.", "note": "This is one small glass. Its step scatters from glass to glass by 0.6 to 1.2 V, depending on the layer, so only the mean of many is a prediction. A state's shares are as the DFT code divides it among the atoms, and another division would give other shares.", "zero_of_the_shifts": "The blank only adds HfO₂ to HfO₂, which should shift nothing, yet its vacuum step lies 0.26 ± 0.05 V from that of the stack with no layer, for an unknown cause. So the zero of these shifts is unsure by about that much, and those from the blank were mostly more negative than the measured ones.", "threshold_shift_of_all_cells_V": {"mean": -0.676, "standard_error": 0.066, "cells": 127, "mean_from_the_stack_with_no_layer": -0.414}, "r2SCAN": {"vacuum_step_hafnia_less_silica_eV": -0.926, "slab_gap_eV": 3.934, "highest_filled_state_shares": {"O": 0.95, "Si": 0.01, "Hf": 0.03, "Li": 0.0, "Sc": 0.0}, "lowest_empty_state_shares": {"O": 0.45, "Si": 0.0, "Hf": 0.55, "Li": 0.0, "Sc": 0.0}, "threshold_shift_V": -1.077, "largest_force_left_eV_per_angstrom": 0.063, "dopants": {"Li": {"effective_coordination_number": 2.53, "oxygen_bond_angstrom": 1.939, "share_of_its_oxygens_on_Si": 0.85, "share_of_its_oxygens_on_Hf": 0.38}, "Sc": {"effective_coordination_number": 4.62, "oxygen_bond_angstrom": 2.087, "share_of_its_oxygens_on_Si": 0.5, "share_of_its_oxygens_on_Hf": 0.7}}, "Si_O_Si_bridges": 41, "oxygens_on_one_Si": 14, "O_O_bonds": 0}, "structure_from_the_learned_potentials": {"cell_angstrom": [10.5, 10.5, 29.0], "elements": "O O Si O Si Si Si O O O O Si O O O O O O O Si O Si O Si O Si Si O O Si O Si O O O O O Si O O Si O Si Si O O Si O O O O Si Si O O O Si O Si O O O O O O O O Si O Si Si O Hf O O Hf O Hf O O Hf O Hf O O O O O Hf Hf O O Hf O O O O Hf O O Hf O O O O O O O Hf Hf O O O O Hf O Hf O Hf Hf O O Hf Hf Hf O O Hf O O Hf O Hf O O O O Hf O Hf O O O O Li Li O Sc O O O O Li O Li Li Li Sc", "tags": "01110001101101101001010101101101101111000100010111111011000110001001110122111111122221211221121121211211112212212122222112221121222221112211212111111111111111", "positions_angstrom": [[1.367, 3.552, 9.504], [1.119, 4.054, 12.238], [6.81, 4.934, 10.05], [4.884, 4.134, 12.942], [2.68, 0.043, 7.709], [1.785, 3.06, 8.008], [7.221, 2.867, 6.393], [5.296, 8.821, 13.244], [9.256, 10.408, 11.276], [1.906, 1.447, 7.941], [7.947, 8.089, 11.422], [3.943, 8.106, 12.718], [5.672, 4.278, 9.096], [0.327, 8.334, 14.883], [3.305, 4.792, 10.9], [3.459, 10.0, 9.055], [2.417, 1.654, 13.863], [0.466, 3.497, 7.083], [2.461, 7.602, 9.035], [5.645, 4.263, 14.408], [6.526, 1.433, 5.992], [1.071, 7.844, 13.546], [8.234, 2.994, 7.745], [7.804, 9.59, 10.992], [9.153, 5.465, 7.015], [4.501, 5.269, 11.88], [3.72, 9.829, 16.328], [6.089, 9.77, 7.226], [6.711, 0.013, 11.747], [5.619, 10.431, 12.958], [8.081, 5.749, 9.333], [0.26, 9.73, 11.322], [2.572, 8.442, 13.5], [5.876, 3.805, 6.606], [8.873, 7.216, 18.912], [0.222, 8.355, 12.235], [5.842, 5.834, 11.06], [2.096, 3.679, 10.994], [10.291, 7.312, 8.328], [7.688, 7.738, 7.803], [4.943, 3.433, 7.916], [3.442, 9.895, 17.957], [8.811, 6.591, 8.136], [9.366, 3.856, 6.863], [3.839, 0.305, 6.561], [3.73, 8.451, 11.161], [5.399, 0.698, 6.958], [2.777, 2.247, 11.258], [8.487, 5.558, 12.661], [7.161, 3.802, 13.967], [2.374, 4.328, 14.681], [1.042, 4.615, 13.808], [8.117, 3.977, 12.601], [5.242, 8.067, 9.016], [7.404, 3.796, 11.037], [10.147, 4.333, 14.633], [3.756, 8.474, 9.587], [8.5, 3.417, 5.473], [6.584, 8.789, 8.393], [4.162, 0.411, 12.41], [0.995, 6.25, 13.522], [1.533, 9.385, 7.412], [3.312, 3.668, 7.706], [7.314, 9.8, 9.442], [6.379, 0.708, 14.105], [0.505, 9.265, 9.805], [5.182, 1.82, 8.148], [0.98, 8.924, 16.272], [8.988, 2.659, 12.531], [2.695, 1.101, 12.402], [1.046, 8.33, 8.591], [1.435, 0.152, 11.905], [8.414, 9.593, 21.992], [4.916, 0.529, 23.52], [9.947, 2.083, 18.0], [9.784, 1.243, 19.747], [1.736, 9.753, 19.896], [3.227, 5.29, 19.371], [7.188, 0.088, 17.358], [4.834, 10.068, 19.998], [1.306, 3.086, 18.133], [10.161, 5.461, 21.711], [1.409, 4.342, 21.996], [3.164, 0.205, 21.708], [3.162, 5.452, 21.702], [2.149, 9.958, 15.8], [10.164, 0.21, 21.7], [1.029, 2.604, 16.157], [9.463, 3.027, 16.184], [6.664, 6.928, 23.093], [1.412, 0.527, 23.521], [2.746, 4.61, 17.624], [3.013, 2.421, 15.576], [1.409, 2.969, 23.471], [2.988, 2.011, 17.728], [10.248, 9.485, 17.138], [4.908, 2.971, 23.474], [6.716, 3.504, 18.913], [3.161, 2.927, 21.514], [4.148, 6.998, 19.019], [6.609, 0.263, 19.29], [8.411, 5.781, 23.527], [4.998, 3.143, 15.388], [1.345, 1.684, 19.671], [1.341, 4.316, 19.899], [6.441, 5.653, 18.102], [10.162, 8.184, 21.514], [6.662, 8.182, 21.51], [6.995, 6.745, 19.59], [10.163, 6.931, 23.099], [4.913, 5.779, 23.516], [1.455, 6.713, 19.55], [10.164, 2.934, 21.513], [8.298, 4.788, 19.891], [3.164, 6.926, 23.089], [3.163, 8.178, 21.506], [10.164, 1.677, 23.094], [6.664, 0.21, 21.703], [6.664, 1.675, 23.098], [3.235, 0.851, 19.372], [10.306, 4.666, 17.68], [8.414, 0.528, 23.52], [1.413, 9.592, 21.992], [3.163, 1.676, 23.099], [10.196, 5.702, 19.31], [5.433, 1.86, 18.886], [8.412, 8.223, 23.466], [2.584, 8.232, 18.94], [4.912, 8.22, 23.464], [8.415, 2.969, 23.468], [4.912, 4.338, 21.996], [6.664, 5.457, 21.704], [8.413, 4.344, 21.998], [7.461, 3.197, 17.094], [4.962, 4.389, 19.896], [6.618, 8.442, 18.666], [1.415, 8.221, 23.465], [4.914, 9.592, 21.992], [8.556, 1.578, 15.351], [8.371, 8.881, 17.559], [1.415, 5.78, 23.522], [8.599, 10.016, 19.765], [6.658, 2.93, 21.517], [7.92, 1.956, 19.639], [8.261, 1.28, 13.576], [6.977, 6.894, 12.399], [1.756, 7.764, 17.112], [5.899, 7.044, 16.528], [5.67, 5.726, 15.064], [4.384, 0.718, 15.857], [4.092, 6.519, 12.799], [7.721, 7.728, 16.154], [8.529, 2.046, 10.887], [4.523, 8.458, 16.093], [8.932, 5.865, 14.516], [2.42, 5.685, 16.149], [9.339, 6.912, 11.71], [6.564, 1.52, 15.941]]}, "structure_after_r2SCAN": {"cell_angstrom": [10.5, 10.5, 29.0], "elements": "O O Si O Si Si Si O O O O Si O O O O O O O Si O Si O Si O Si Si O O Si O Si O O O O O Si O O Si O Si Si O O Si O O O O Si Si O O O Si O Si O O O O O O O O Si O Si Si O Hf O O Hf O Hf O O Hf O Hf O O O O O Hf Hf O O Hf O O O O Hf O O Hf O O O O O O O Hf Hf O O O O Hf O Hf O Hf Hf O O Hf Hf Hf O O Hf O O Hf O Hf O O O O Hf O Hf O O O O Li Li O Sc O O O O Li O Li Li Li Sc", "tags": "01110001101101101001010101101101101111000100010111111011000110001001110122111111122221211221121121211211112212212122222112221121222221112211212111111111111111", "positions_angstrom": [[1.367, 3.552, 9.504], [1.119, 3.99, 12.222], [6.814, 4.929, 10.055], [4.875, 4.089, 12.907], [2.68, 0.043, 7.709], [1.785, 3.06, 8.008], [7.221, 2.867, 6.393], [5.281, 8.798, 13.224], [9.248, 10.43, 11.246], [1.906, 1.447, 7.941], [7.942, 8.09, 11.419], [3.927, 8.074, 12.711], [5.672, 4.278, 9.096], [0.291, 8.195, 14.857], [3.301, 4.793, 10.886], [3.459, 10.0, 9.055], [2.449, 1.679, 13.836], [0.466, 3.497, 7.083], [2.461, 7.602, 9.035], [5.666, 4.199, 14.36], [6.526, 1.433, 5.992], [1.049, 7.798, 13.494], [8.234, 2.994, 7.745], [7.801, 9.593, 10.99], [9.153, 5.465, 7.015], [4.501, 5.25, 11.873], [3.683, 9.757, 16.255], [6.089, 9.77, 7.226], [6.695, -0.004, 11.74], [5.592, 10.406, 12.935], [8.081, 5.749, 9.333], [0.25, 9.749, 11.316], [2.545, 8.404, 13.47], [5.876, 3.805, 6.606], [8.807, 7.048, 18.844], [0.189, 8.381, 12.227], [5.842, 5.822, 11.061], [2.11, 3.666, 10.986], [10.291, 7.312, 8.328], [7.688, 7.738, 7.803], [4.943, 3.433, 7.916], [3.359, 9.763, 17.88], [8.811, 6.591, 8.136], [9.366, 3.856, 6.863], [3.839, 0.305, 6.561], [3.718, 8.431, 11.157], [5.399, 0.698, 6.958], [2.804, 2.235, 11.217], [8.441, 5.561, 12.688], [7.158, 3.681, 13.91], [2.321, 4.339, 14.673], [1.008, 4.602, 13.767], [8.135, 3.97, 12.585], [5.242, 8.067, 9.016], [7.437, 3.792, 11.017], [10.12, 4.348, 14.612], [3.756, 8.474, 9.587], [8.5, 3.417, 5.473], [6.584, 8.789, 8.393], [4.144, 0.383, 12.374], [0.96, 6.213, 13.366], [1.533, 9.385, 7.412], [3.312, 3.668, 7.706], [7.314, 9.8, 9.442], [6.333, 0.691, 14.085], [0.505, 9.265, 9.805], [5.182, 1.82, 8.148], [0.972, 8.784, 16.227], [9.056, 2.682, 12.507], [2.698, 1.107, 12.378], [1.046, 8.33, 8.591], [1.419, 0.177, 11.894], [8.355, 9.405, 21.9], [4.857, 0.34, 23.427], [9.894, 1.966, 17.928], [9.733, 1.05, 19.642], [1.676, 9.565, 19.817], [3.187, 5.129, 19.286], [7.193, -0.086, 17.274], [4.781, 9.924, 19.907], [1.242, 2.93, 18.088], [10.102, 5.272, 21.618], [1.35, 4.153, 21.904], [3.105, 0.017, 21.615], [3.103, 5.264, 21.609], [2.11, 9.833, 15.729], [10.105, 0.022, 21.607], [1.002, 2.524, 16.094], [9.44, 2.948, 16.099], [6.604, 6.74, 23.0], [1.352, 0.339, 23.428], [2.71, 4.449, 17.542], [3.006, 2.436, 15.564], [1.35, 2.781, 23.378], [2.947, 1.899, 17.72], [10.266, 9.324, 17.146], [4.849, 2.782, 23.382], [6.687, 3.347, 18.822], [3.102, 2.738, 21.422], [4.138, 6.836, 18.988], [6.563, 0.104, 19.18], [8.352, 5.592, 23.434], [4.993, 3.121, 15.367], [1.27, 1.509, 19.611], [1.298, 4.16, 19.821], [6.38, 5.501, 17.987], [10.103, 7.995, 21.421], [6.603, 7.994, 21.417], [6.896, 6.568, 19.487], [10.104, 6.742, 23.006], [4.854, 5.591, 23.423], [1.424, 6.557, 19.434], [10.105, 2.746, 21.42], [8.24, 4.616, 19.805], [3.105, 6.737, 22.997], [3.104, 7.99, 21.413], [10.105, 1.489, 23.002], [6.605, 0.021, 21.61], [6.605, 1.487, 23.005], [3.149, 0.686, 19.313], [10.274, 4.559, 17.626], [8.355, 0.339, 23.428], [1.354, 9.404, 21.899], [3.104, 1.487, 23.006], [10.138, 5.566, 19.259], [5.451, 1.702, 18.685], [8.353, 8.034, 23.373], [2.575, 8.072, 18.87], [4.853, 8.032, 23.371], [8.356, 2.781, 23.375], [4.853, 4.149, 21.903], [6.605, 5.268, 21.612], [8.354, 4.156, 21.905], [7.456, 3.089, 17.021], [4.922, 4.22, 19.803], [6.556, 8.248, 18.517], [1.356, 8.033, 23.372], [4.855, 9.403, 21.899], [8.547, 1.478, 15.304], [8.38, 8.704, 17.513], [1.356, 5.591, 23.429], [8.54, 9.819, 19.665], [6.599, 2.742, 21.424], [7.881, 1.78, 19.558], [8.182, 1.341, 13.526], [6.952, 6.902, 12.428], [1.766, 7.593, 17.014], [5.905, 6.98, 16.449], [5.754, 5.679, 14.963], [4.323, 0.669, 15.826], [4.091, 6.492, 12.797], [7.785, 7.561, 16.074], [8.679, 2.057, 10.863], [4.534, 8.414, 16.018], [8.868, 5.936, 14.57], [2.143, 5.644, 16.215], [9.322, 6.907, 11.747], [6.553, 1.414, 15.939]]}, "run_times": ["melt and quench of 2 cells with the learned potential PET-MAD, 64 runs (158 atoms): 2,094 to 6,253 s each on 4 vCPUs (AMD EPYC, Intel Xeon).", "r²SCAN relaxation, 127 runs (158 atoms): 86 to 1,004 s each on 16 vCPUs (AMD EPYC, Intel Xeon).", "HSE06 single point, 4 runs (158 atoms): 359 to 595 s each on 16 vCPUs (AMD EPYC, Intel Xeon)."]}